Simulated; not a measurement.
{"formula": "NaNd2OsO6", "space_group": "P2_1/c", "property": "dielectric response", "method": {"name": "r²SCAN finite displacements for the vibrations and the Born charges, by forces and Berry phases, and HSE06 perturbation theory for the electronic permittivity, at 0 K, in its magnetic order", "program": "our DFT code", "known_error": "In our tests of this method on magnetic insulators in which HSE06 gave a value, most of them with a U, the electronic permittivity was typically 5% from the measured one (12 crystals, whose mean errors reached 10%), and the static one typically 7% (15, many measured at room temperature, whose mean errors reached 21%), but no tested crystal had 4f in the core or had a moment on a 4d or 5d metal."}, "notes": ["Perturbation theory here doesn't take r²SCAN with spin, so the electronic permittivity is HSE06's, on the same structure.", "The indices and the reflectance, at normal incidence, hold well below the gap and above the vibrations, and the polarisability is by Clausius and Mossotti's relation. A single permittivity is a mean over directions, and the single index and the reflectance follow from the mean electronic permittivity. The principal indices are listed lowest first, and the birefringence is their spread.", "Tensors have x along a and y in the plane of a and b, and a Born tensor is that of the atom at its site's listed position, with a row for each direction of the field. An element's sites are numbered in the structure's order.", "The listed frequencies are harmonic, at Γ and transverse, with each degenerate set given once. Stability away from Γ wasn't calculated.", "The values leave out spin–orbit coupling.", "The remaining notes are on the crystal's structure and ground state.", "Nd is calculated as trivalent, with its 4f electrons held in the core, so their moment and levels are left out. Its PAW file is pslibrary's, regenerated with an added f projector that was set by agreement with VASP.", "With spin–orbit coupling a gap in r²SCAN is usually too narrow, so it needn't be nearer the real one than the gap without.", "The ground state's values with spin–orbit coupling are our DFT code's without it, plus the changes that VASP finds in r²SCAN, since our DFT code can't add it with our PAW files that hold 4f electrons in the core.", "The magnetic orders were compared without spin–orbit coupling, which is strong on Os, and can change which is lowest.", "r²SCAN can choose the wrong magnetic order, or give one to a crystal that really has none."], "caution": "Some of these results are doubtful; see the notes after them.", "structure": {"cell": {"a": 5.52, "b": 5.935, "c": 9.6, "beta": 124.08}, "sites": [["Na", "2a", 0, 0, 0], ["Nd", "4e", 0.2259, 0.0716, 0.7471], ["Os", "2d", 0.5, 0, 0.5], ["O", "4e", 0.1564, 0.1742, 0.4486], ["O", "4e", 0.2678, 0.7189, 0.433], ["O", "4e", 0.3864, 0.0481, 0.2684]], "relaxed_in": "r²SCAN", "starting_structure": "a measured one from the Crystallography Open Database"}, "values": {"static_permittivity": 16.1, "electronic_permittivity": 4.39, "ionic_permittivity": 11.7, "refractive_index": 2.1, "principal_refractive_indices": [2.058, 2.112, 2.117], "birefringence": 0.059, "reflectance_below_the_gap": 0.125, "electronic_polarisability_Å3_per_formula_unit": 16.5, "static_permittivity_tensor": [[17.6, 0, -0.8], [0, 14.5, 0], [-0.8, 0, 16.1]], "electronic_permittivity_tensor": [[4.42, 0, 0.1], [0, 4.46, 0], [0.1, 0, 4.29]], "born_charges_e": [{"site": "Na", "mean": 1.21, "tensor": [[1.17, 0.11, -0.13], [-0.08, 1.27, 0.04], [0.11, 0.06, 1.19]]}, {"site": "Nd", "mean": 4.05, "tensor": [[4.21, 0.22, 0.34], [0.21, 4.22, 0.21], [-0.13, 0.65, 3.72]]}, {"site": "Os", "mean": 5.08, "tensor": [[5.25, 0.1, -0.35], [0.67, 4.96, -0.14], [0.55, 0.26, 5.02]]}, {"site": "O1", "mean": -2.35, "tensor": [[-3.0, 0.29, -0.34], [0.26, -1.97, 0.26], [-0.45, 0.13, -2.08]]}, {"site": "O2", "mean": -2.43, "tensor": [[-1.95, -0.4, -0.54], [-0.36, -3.34, -0.81], [-0.49, -0.81, -2.01]]}, {"site": "O3", "mean": -2.41, "tensor": [[-2.47, 0.38, 0.79], [0.4, -2.02, 0.5], [0.74, 0.43, -2.73]]}], "infrared_active_frequencies_cm-1": [70, 99, 103, 136, 138, 147, 148, 154, 170, 229, 242, 252, 263, 273, 280, 287, 292, 307, 317, 329, 348, 362, 376, 394, 430, 438, 486, 534, 536, 554, 568, 570, 613], "permittivity_that_each_adds": [0.0, 0.07, 0.22, 0.01, 2.47, 0.3, 0.06, 1.58, 0.73, 0.22, 0.03, 0.15, 0.33, 0.02, 0.59, 0.0, 0.51, 0.15, 0.11, 0.58, 0.1, 0.18, 0.48, 0.93, 0.47, 0.04, 0.03, 0.1, 0.41, 0.47, 0.03, 0.25, 0.02], "other_optical_frequencies_cm-1": [97, 100, 122, 123, 127, 162, 216, 230, 248, 267, 286, 291, 367, 389, 405, 427, 433, 484, 567, 588, 591, 620, 699, 706], "highest_polar_longitudinal_frequency_cm-1": 689}, "ground_state": {"method": "r²SCAN", "program": "our DFT code", "energy_above_hull_meV_per_atom": 0, "magnetic_order_without_4f_moments": "antiferromagnetic"}, "notes_on_the_results": {"notes": ["Of the 11.7 that the ions add to the mean permittivity, 2.47 comes from the vibration at 138 cm⁻¹ (kinetic energy 55% Nd, 26% Os and 18% O) and 1.58 from that at 154 cm⁻¹ (51% Nd, 28% Os and 18% O). The lowest vibration that adds 0.1 or more is at 103 cm⁻¹ (55% Os, 32% Nd and 12% O), and adds 0.22. The polar vibrations' mean frequency, weighted by what each adds and taken over inverse squares, is 193 cm⁻¹.", "The lowest optical vibration's kinetic energy is 52% Nd, 33% Os and 14% O, and the highest one's 100% O.", "Where the gap without exact exchange is narrow or closed, as it is here, HSE06's electronic permittivity can be far off.", "The structure's symmetry forbids piezoelectricity.", "For comparison, the crystal was relaxed again and calculated wholly in PBEsol, with a U of 2.5 eV on Os. Its volume there is 1.1% smaller. Its gap on the k-mesh is then 1.50 eV. That gives a mean electronic permittivity of 5.25 and a static one of 17.1, with the lowest vibration at 67 cm⁻¹. That relaxation, and any run in PBEsol with phonons or Berry phases, count in this record's times, but not in its values.", "The remaining notes are on the crystal's structure and ground state.", "The ground state's band edges weren't searched for again with spin–orbit coupling, so its gap with that may be too wide.", "Without a U, the gap in r²SCAN of a compound with moments on an open d shell can be several times too narrow."]}, "run_times": {"this_property": ["Our DFT code, r²SCAN finite-difference Γ-point phonons with their ground state (20 atoms, 60 k-points, spin-polarised): 42 min on 16 vCPUs (AMD EPYC).", "Our DFT code, r²SCAN single point with Berry-phase polarisation, 31 runs (20 atoms, 120 k-points, spin-polarised): 20 to 68 s each on 16 vCPUs, summing to 20 min.", "Our DFT code, HSE06 single point (20 atoms, 24 k-points, spin-polarised): 3.6 min on 16 vCPUs (AMD EPYC).", "Our DFT code, HSE06 DFPT permittivity and Born charges with their ground state (20 atoms, 24 k-points, spin-polarised): 22 min on 32 vCPUs (AMD EPYC).", "Our DFT code, PBEsol+U single point (20 atoms, 36 k-points, spin-polarised): 33 s on 4 vCPUs (AMD EPYC).", "Our DFT code, PBEsol+U single point (20 atoms, 160 k-points, spin-polarised): 35 s on 16 vCPUs (AMD EPYC).", "Our DFT code, PBEsol+U relaxation (20 atoms, 36 k-points, spin-polarised, 7 steps): 49 s on 16 vCPUs (AMD EPYC).", "Our DFT code, PBEsol+U single point with band energies, 2 runs (20 atoms, 160 k-points, spin-polarised): 37 s (bands at 51 k-points) and 52 s (bands at 147 k-points) on 16 vCPUs (AMD EPYC).", "Our DFT code, PBEsol+U DFPT Γ-point phonons, permittivity and Born charges with their ground state (20 atoms, 60 k-points, 144-point k-mesh for the field's response in a reduced basis, spin-polarised): 35 min on 16 vCPUs (AMD EPYC).", "Together these used 39 vCPU-hours."]}}